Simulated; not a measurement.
{"formula": "FeNb2O6", "space_group": "P4_2/mnm", "property": "orbital make-up of the electronic states", "method": {"name": "r²SCAN+U (U = 2.5 eV on Fe), with Löwdin's projections of the states", "program": "our DFT code", "known_error": "In our tests on eleven compounds of Cr to Ni, VASP's U, which acts on other orbitals than our DFT code's, gave the d states 1 to 9 points more of the valence edge, in one made the lowest empty state another band's, and moved the d states' centre up by up to 0.4 eV and the anion's p down by up to 0.6 in the five where those were compared, while another choice of orbitals often changes a share by 10 to 60% of itself."}, "notes": ["Our DFT code projects the states on free atoms' orbitals, made orthogonal by Löwdin's method, and our own script averages over energy, so counts and shares are approximate.", "A shell's centre is the mean energy of the middle 80% of its filled states, over all its element's atoms, and its marks are the means around their 10% and 90% points. Its count includes its share of the bonds, so a formally empty shell has one too.", "What a shell has below the lowest energy that is counted, as in the 2s bands of N, O and F, is left out, so its count can be short.", "Energies are from the valence-band top, and states are counted down to −12 eV. A shell may have gaps between its marks, so its centre is a mean and needn't be a level. Weight in a distant band can pull a mark far out, and the centre too.", "The U lowers the filled states of the shell that it acts on and raises the empty ones, so these figures depend on its size.", "The shares of the highest filled and the lowest empty state are means over any states that are degenerate with them. Those within 0.3 eV can differ, since a flatter band nearby can outweigh that state.", "The rest of the states lies in shells that aren't named, such as most elements' outer s, or in no orbital, as between the atoms. Most metals' empty p shells aren't projected on, so their neighbours' counts and shares take in part of that weight.", "The remaining notes are on the crystal's structure and ground state.", "In our tests on oxides, the gap in r²SCAN with a U missed measured ones by 0.5 eV on average, and was about as often too wide as too narrow.", "r²SCAN+U can choose the wrong magnetic order, or give one to a crystal that really has none."], "caution": "The crystal's structure or ground state is in some doubt; see the notes after the results.", "structure": {"cell": {"a": 4.776, "c": 9.175}, "sites": [["Fe", "2a", 0, 0, 0], ["Nb", "4e", 0, 0, 0.3305], ["O", "4f", 0.311, 0.311, 0], ["O", "8j", 0.2934, 0.2934, 0.3209]], "relaxed_in": "r²SCAN+U (U = 2.5 eV on Fe)", "starting_structure": "a guess, made by putting other elements into another crystal's structure, and relaxing or resizing it with learned potentials"}, "values": {"filled_shells": {"Fe 3d": {"electrons_per_atom": 6.1, "centre_eV": -3.4, "lower_mark_eV": -6.0, "upper_mark_eV": -0.3}, "Nb 4d": {"electrons_per_atom": 2.5, "centre_eV": -5.26, "lower_mark_eV": -6.7, "upper_mark_eV": -2.9}, "O 2p": {"electrons_per_atom": 4.9, "centre_eV": -3.92, "lower_mark_eV": -6.3, "upper_mark_eV": -2.0}}, "shares_within_0.3_eV_of_the_valence_band_top_percent": {"Fe 3d": 87, "O 2p": 8, "Nb 4d": 4, "the rest": 1}, "shares_within_0.3_eV_of_the_conduction_band_bottom_percent": {"Nb 4d": 87, "O 2p": 9, "Fe 3d": 2, "the rest": 1}, "shares_of_the_highest_filled_state_percent": {"Fe 3d": 86, "O 2p": 10, "Nb 4d": 3, "the rest": 1}, "shares_of_the_lowest_empty_state_percent": {"Nb 4d": 91, "O 2p": 5, "Fe 3d": 3, "the rest": 1}}, "ground_state": {"method": "r²SCAN+U", "program": "our DFT code", "energy_above_hull_meV_per_atom": 24, "magnetic_order": "antiferromagnetic"}, "notes_on_the_results": {"notes": ["The remaining notes are on the crystal's structure and ground state.", "The crystal lies 24 meV per atom above another structure of this formula, a measured one (COD 1008356) in space group Pbcn.", "The electrons with a U may settle in several states, and this is the lowest that a search found in this cell."]}, "run_times": {"this_property": ["Our DFT code, r²SCAN+U single point with density of states (36 atoms, 54 k-points, 432-point k-mesh for the density of states, spin-polarised): 3.3 min on 16 vCPUs (AMD EPYC)."]}}